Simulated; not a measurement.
{"series": "Responses to fields and strains: Hf0.5Zr0.5O2 with n Ti on cation sites, in a cell of 32 formula units, as a (111) film at +2% strain", "what_changes": "the number n", "about": "These values are gathered from the members' own records, and the series may have further members that aren't given here. A pair of members is compared in the methods that have both. The methods disagree on it if two put it in opposite orders, each by more than any stated margin, and it's otherwise too close to tell if one is within that margin. Signs are counted likewise. A percentage is null where the mean size is within the margin. Agreement between methods doesn't show that they're right.", "quantities": [{"quantity": "the polar phase's static permittivity normal to the film", "methods_and_checks": ["DFT, for one domain at 0 K, from structures that the learned potential PET-MAD proposed. Each functional has its own relaxations. Against measurements, the static permittivity of stress-free cells in r²SCAN+rVV10 had errors of −31 to +145% (8 values) in HfO2 and its alloys and −11 to +27% (6 values) in ZrO2 and its alloys."], "members": [{"member": "n = 0 (Hf16Zr16O64)", "r²SCAN+rVV10": 23.8, "r²SCAN": 24.7, "PBEsol": 25.2, "LDA": 23.6}, {"member": "n = 2 (Hf15Zr15Ti2O64)", "r²SCAN+rVV10": 26.4, "r²SCAN": 28.0, "PBEsol": 27.8, "LDA": 25.8}, {"member": "n = 4 (Hf14Zr14Ti4O64)", "r²SCAN+rVV10": 36.8, "r²SCAN": 38.0, "PBEsol": 38.9, "LDA": 27.8}], "agreement": {"margin": 0.3, "all methods": {"on_each_member's_sign": {"agree": 3, "disagree": 0}, "on_each_pair's_order": {"agree": 3, "disagree": 0}}, "r²SCAN against r²SCAN+rVV10": {"on_each_member's_sign": {"agree": 3, "disagree": 0}, "on_each_pair's_order": {"agree": 3, "disagree": 0}, "mean_difference": 1.23, "mean_absolute_difference_as_percent_of_the_mean_size": 4.3, "mean_absolute_difference_in_changes_between_members_as_percent_of_their_mean_size": 5.4}, "PBEsol against r²SCAN+rVV10": {"on_each_member's_sign": {"agree": 3, "disagree": 0}, "on_each_pair's_order": {"agree": 3, "disagree": 0}, "mean_difference": 1.63, "mean_absolute_difference_as_percent_of_the_mean_size": 5.6, "mean_absolute_difference_in_changes_between_members_as_percent_of_their_mean_size": 5.4}, "LDA against r²SCAN+rVV10": {"on_each_member's_sign": {"agree": 3, "disagree": 0}, "on_each_pair's_order": {"agree": 3, "disagree": 0}, "mean_difference": -3.27, "mean_absolute_difference_as_percent_of_the_mean_size": 11.3, "mean_absolute_difference_in_changes_between_members_as_percent_of_their_mean_size": 67.7}}}, {"quantity": "the polar phase's e33, in C/m²", "methods_and_checks": ["DFT, for one domain at 0 K, from structures that the learned potential PET-MAD proposed. Each functional has its own relaxations. Signs are for an axis along the polarisation, as counted from the fluorite structure. This quantity wasn't checked against measurements in HfO2 or ZrO2."], "members": [{"member": "n = 0 (Hf16Zr16O64)", "r²SCAN+rVV10": -1.49, "r²SCAN": -1.49, "PBEsol": -1.42, "LDA": -1.47}, {"member": "n = 2 (Hf15Zr15Ti2O64)", "r²SCAN+rVV10": -1.91, "r²SCAN": -2.07, "PBEsol": -1.78, "LDA": -1.96}, {"member": "n = 4 (Hf14Zr14Ti4O64)", "r²SCAN+rVV10": -3.68, "r²SCAN": -3.56, "PBEsol": -3.7, "LDA": -2.42}], "agreement": {"margin": 0.015, "all methods": {"on_each_member's_sign": {"agree": 3, "disagree": 0}, "on_each_pair's_order": {"agree": 3, "disagree": 0}}, "r²SCAN against r²SCAN+rVV10": {"on_each_member's_sign": {"agree": 3, "disagree": 0}, "on_each_pair's_order": {"agree": 3, "disagree": 0}, "mean_difference": -0.0133, "mean_absolute_difference_as_percent_of_the_mean_size": 4.0, "mean_absolute_difference_in_changes_between_members_as_percent_of_their_mean_size": 12.8}, "PBEsol against r²SCAN+rVV10": {"on_each_member's_sign": {"agree": 3, "disagree": 0}, "on_each_pair's_order": {"agree": 3, "disagree": 0}, "mean_difference": 0.06, "mean_absolute_difference_as_percent_of_the_mean_size": 3.1, "mean_absolute_difference_in_changes_between_members_as_percent_of_their_mean_size": 6.8}, "LDA against r²SCAN+rVV10": {"on_each_member's_sign": {"agree": 3, "disagree": 0}, "on_each_pair's_order": {"agree": 3, "disagree": 0}, "mean_difference": 0.41, "mean_absolute_difference_as_percent_of_the_mean_size": 18.8, "mean_absolute_difference_in_changes_between_members_as_percent_of_their_mean_size": 59.8}}}, {"quantity": "the polar phase's d33 with its plane clamped, in pm/V", "methods_and_checks": ["DFT, for one domain at 0 K, from structures that the learned potential PET-MAD proposed. Each functional has its own relaxations. Signs are for an axis along the polarisation, as counted from the fluorite structure. This quantity wasn't checked against measurements in HfO2 or ZrO2."], "members": [{"member": "n = 0 (Hf16Zr16O64)", "r²SCAN+rVV10": -1.32, "r²SCAN": -1.55, "PBEsol": -1.1, "LDA": -0.76}, {"member": "n = 2 (Hf15Zr15Ti2O64)", "r²SCAN+rVV10": -1.45, "r²SCAN": -2.0, "PBEsol": -1.01, "LDA": -0.43}, {"member": "n = 4 (Hf14Zr14Ti4O64)", "r²SCAN+rVV10": -4.52, "r²SCAN": -4.56, "PBEsol": -4.49, "LDA": -1.77}], "agreement": {"margin": 0.05, "all methods": {"on_each_member's_sign": {"agree": 3, "disagree": 0}, "on_each_pair's_order": {"agree": 2, "disagree": 1}}, "r²SCAN against r²SCAN+rVV10": {"on_each_member's_sign": {"agree": 3, "disagree": 0}, "on_each_pair's_order": {"agree": 3, "disagree": 0}, "mean_difference": -0.273, "mean_absolute_difference_as_percent_of_the_mean_size": 11.2, "mean_absolute_difference_in_changes_between_members_as_percent_of_their_mean_size": 15.9}, "PBEsol against r²SCAN+rVV10": {"on_each_member's_sign": {"agree": 3, "disagree": 0}, "on_each_pair's_order": {"agree": 2, "disagree": 1}, "mean_difference": 0.23, "mean_absolute_difference_as_percent_of_the_mean_size": 9.5, "mean_absolute_difference_in_changes_between_members_as_percent_of_their_mean_size": 12.8}, "LDA against r²SCAN+rVV10": {"on_each_member's_sign": {"agree": 3, "disagree": 0}, "on_each_pair's_order": {"agree": 2, "disagree": 1}, "mean_difference": 1.44, "mean_absolute_difference_as_percent_of_the_mean_size": 59.4, "mean_absolute_difference_in_changes_between_members_as_percent_of_their_mean_size": 68.4}}}, {"quantity": "the monoclinic phase's static permittivity normal to the film, with its long axis (when stress-free) at about 55° to the film's normal, its twofold axis at about 55° to the film's normal and the normal within its obtuse angle", "methods_and_checks": ["DFT, for one domain at 0 K, from structures that the learned potential PET-MAD proposed. Each functional has its own relaxations. Against measurements, the static permittivity of stress-free cells in r²SCAN+rVV10 had errors of −31 to +145% (8 values) in HfO2 and its alloys and −11 to +27% (6 values) in ZrO2 and its alloys."], "members": [{"member": "n = 0 (Hf16Zr16O64)", "r²SCAN+rVV10": 20.5, "r²SCAN": 20.9, "PBEsol": 21.3, "LDA": 20.2}, {"member": "n = 2 (Hf15Zr15Ti2O64)", "r²SCAN+rVV10": 22.2, "r²SCAN": 22.6, "PBEsol": 23.0, "LDA": 21.6}, {"member": "n = 4 (Hf14Zr14Ti4O64)", "r²SCAN+rVV10": 24.5, "r²SCAN": 25.0, "PBEsol": 25.1, "LDA": 23.4}], "agreement": {"margin": 0.2, "all methods": {"on_each_member's_sign": {"agree": 3, "disagree": 0}, "on_each_pair's_order": {"agree": 3, "disagree": 0}}, "r²SCAN against r²SCAN+rVV10": {"on_each_member's_sign": {"agree": 3, "disagree": 0}, "on_each_pair's_order": {"agree": 3, "disagree": 0}, "mean_difference": 0.433, "mean_absolute_difference_as_percent_of_the_mean_size": 1.9, "mean_absolute_difference_in_changes_between_members_as_percent_of_their_mean_size": 2.5}, "PBEsol against r²SCAN+rVV10": {"on_each_member's_sign": {"agree": 3, "disagree": 0}, "on_each_pair's_order": {"agree": 3, "disagree": 0}, "mean_difference": 0.733, "mean_absolute_difference_as_percent_of_the_mean_size": 3.3, "mean_absolute_difference_in_changes_between_members_as_percent_of_their_mean_size": 5.0}, "LDA against r²SCAN+rVV10": {"on_each_member's_sign": {"agree": 3, "disagree": 0}, "on_each_pair's_order": {"agree": 3, "disagree": 0}, "mean_difference": -0.667, "mean_absolute_difference_as_percent_of_the_mean_size": 3.0, "mean_absolute_difference_in_changes_between_members_as_percent_of_their_mean_size": 20.0}}}, {"quantity": "the tetragonal phase's static permittivity normal to the film, with its fourfold axis at about 55° to the film's normal", "methods_and_checks": ["DFT, for one domain at 0 K, from structures that the learned potential PET-MAD proposed. Each functional has its own relaxations. Against measurements, the static permittivity of stress-free cells in r²SCAN+rVV10 had errors of −31 to +145% (8 values) in HfO2 and its alloys and −11 to +27% (6 values) in ZrO2 and its alloys."], "members": [{"member": "n = 2 (Hf15Zr15Ti2O64)", "note": "In every method the tetragonal cell has distorted with the cell's own period, and only 47% of the Hf and Zr that could have eight bonds keep them. That can halve its permittivity.", "r²SCAN+rVV10": 31.9, "r²SCAN": 35.0, "PBEsol": 32.7, "LDA": 28.5}, {"member": "n = 4 (Hf14Zr14Ti4O64)", "note": "In every method the tetragonal cell has distorted with the cell's own period, and only 21 to 32% of the Hf and Zr that could have eight bonds keep them. That can halve its permittivity. The tetragonal phase's ions don't respond linearly to fields of ±1 MV/cm in r²SCAN+rVV10, so its linear values may hold only for much smaller ones.", "r²SCAN+rVV10": 37.3, "r²SCAN": 33.4, "PBEsol": 36.4, "LDA": 33.2}], "agreement": {"margin": 0.3, "all methods": {"on_each_member's_sign": {"agree": 2, "disagree": 0}, "on_each_pair's_order": {"agree": 0, "disagree": 1}}, "r²SCAN against r²SCAN+rVV10": {"on_each_member's_sign": {"agree": 2, "disagree": 0}, "on_each_pair's_order": {"agree": 0, "disagree": 1}, "mean_difference": -0.4, "mean_absolute_difference_as_percent_of_the_mean_size": 10.1, "mean_absolute_difference_in_changes_between_members_as_percent_of_their_mean_size": 129.6}, "PBEsol against r²SCAN+rVV10": {"on_each_member's_sign": {"agree": 2, "disagree": 0}, "on_each_pair's_order": {"agree": 1, "disagree": 0}, "mean_difference": -0.05, "mean_absolute_difference_as_percent_of_the_mean_size": 2.5, "mean_absolute_difference_in_changes_between_members_as_percent_of_their_mean_size": 31.5}, "LDA against r²SCAN+rVV10": {"on_each_member's_sign": {"agree": 2, "disagree": 0}, "on_each_pair's_order": {"agree": 1, "disagree": 0}, "mean_difference": -3.75, "mean_absolute_difference_as_percent_of_the_mean_size": 10.8, "mean_absolute_difference_in_changes_between_members_as_percent_of_their_mean_size": 13.0}}}]}